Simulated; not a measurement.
{"formula": "C15H13N3", "space_group": "P-1", "property": "refractive index and optical absorption", "method": {"name": "r²SCAN+rVV10 by independent particles, moved to HSE06's gap, without excitons, local fields, phonons or spin–orbit coupling", "program": "dft", "known_error": "In our tests on three crystals of molecules or rare-gas atoms the refractive index was 6 to 9% too high, partly because their relaxed cells are denser than the measured ones."}, "notes": ["Local fields, which are strong in a molecule or a molecular ion, would lower the index most along its bonds, and can halve the birefringence.", "The onsets rest on HSE06's gap, which is too narrow in such crystals, and leave out excitons, which lower a real edge and so take back much of that error, or reverse it. In our two tests, that gap lay 0.3 and 0.4 eV above the measured edge of absorption.", "Coordinates of k are in the reciprocal axes of the conventional cell.", "The remaining notes are on the crystal's structure and ground state.", "In a crystal of molecules, the gap in r²SCAN+rVV10 was typically 35 to 45% narrower than by G₀W₀ in our tests."], "structure": {"cell": {"a": 7.467, "b": 8.199, "c": 11.261, "alpha": 76.02, "beta": 77.9, "gamma": 60.39}, "sites": [["C", "2i", 0.0048, 0.2967, 0.2539], ["C", "2i", 0.0365, 0.6286, 0.6373], ["C", "2i", 0.0783, 0.5912, 0.8543], ["C", "2i", 0.1522, 0.8153, 0.2421], ["C", "2i", 0.1689, 0.4353, 0.6352], ["C", "2i", 0.1649, 0.0711, 0.4072], ["C", "2i", 0.1911, 0.9707, 0.2047], ["C", "2i", 0.2046, 0.6984, 0.1561], ["C", "2i", 0.2109, 0.3992, 0.8505], ["C", "2i", 0.2559, 0.3234, 0.7424], ["C", "2i", 0.291, 0.7411, 0.0386], ["C", "2i", 0.3011, 0.887, 0.4702], ["C", "2i", 0.3208, 0.9008, 0.0113], ["C", "2i", 0.3535, 0.8635, 0.5822], ["C", "2i", 0.4929, 0.6787, 0.6514], ["H", "2i", 0.039, 0.6499, 0.9379], ["H", "2i", 0.0798, 0.7899, 0.3341], ["H", "2i", 0.1743, 0.5774, 0.1804], ["H", "2i", 0.1983, 0.3743, 0.5536], ["H", "2i", 0.2768, 0.3056, 0.9333], ["H", "2i", 0.2903, 0.9889, 0.6255], ["H", "2i", 0.3336, 0.6533, 0.9691], ["H", "2i", 0.3595, 0.1728, 0.7433], ["H", "2i", 0.3637, 0.7659, 0.4232], ["H", "2i", 0.3895, 0.9387, 0.921], ["H", "2i", 0.4134, 0.6452, 0.7398], ["H", "2i", 0.373, 0.3164, 0.328], ["H", "2i", 0.451, 0.4382, 0.3995], ["N", "2i", 0.0667, 0.2294, 0.4548], ["N", "2i", 0.1311, 0.1029, 0.2848], ["N", "2i", 0.2731, 0.0144, 0.0926]], "relaxed_in": "r²SCAN+rVV10", "starting_structure": "a measured one from the Crystallography Open Database"}, "values": {"refractive_index_at_long_wavelengths": 1.86, "electronic_permittivity": 3.46, "refractive_index_at_589_nm": 1.94, "refractive_index_at_589_nm_by_polarisation": {"at 15° from a": 1.63, "at 39° from c": 2.0, "at 51° from c": 2.16}, "birefringence_at_long_wavelengths": 0.427, "birefringence_at_589_nm": 0.534, "abbe_number": 13, "onset_of_direct_absorption_at_1_per_μm_eV": 3.87, "onset_above_band_gap_eV": 0.01, "onset_of_direct_absorption_at_10_per_μm_eV": 3.87, "direct_absorption_at_589_nm_per_μm": 0, "efficiency_of_an_ideal_solar_cell_0.5_μm_thick_by_direct_absorption_percent": 0.1}, "ground_state": {"method": "r²SCAN+rVV10", "program": "dft", "energy_above_hull_meV_per_atom": 193, "magnetic_order": "none"}, "notes_on_the_results": {"notes": ["Every transition is moved up by 0.71 eV, which makes the least direct gap 3.87 eV, as in HSE06. That is also its band gap, to within 0.02 eV.", "The transition across r²SCAN+rVV10's least direct gap, at a point near k = (0.56, 0.14, 0.24), is allowed: its Kane energy 2|p|²/m is 1.45 eV, as a mean over polarisations.", "The polarisations' onsets lie close together: their spread, from where one reaches 1 per μm to where all do, is 0.06 eV.", "Up to 11 eV, the mean ε₂, smoothed by 0.1 eV, has 5 peaks, of which the lowest in energy and the most prominent are 6.8 at 4.0 eV, 1.4 at 5.0 eV, 4.4 at 6.1 eV and 1.2 at 8.2 eV.", "The remaining notes are on the crystal's structure and ground state.", "Its volume ends 6% smaller than in the measured structure from which it began. The calculation leaves out thermal and zero-point expansion."]}, "run_times": {"this_property": ["HSE06 single point with band energies (62 atoms, 12 k-points, bands at 7 k-points): 42 s on 16 vCPUs (Intel Xeon).", "r²SCAN+rVV10 single point with independent-particle optics (62 atoms, 40 k-points, 232 bands, k·p interpolation between the k-points): 46 s on 16 vCPUs (Intel Xeon).", "r²SCAN+rVV10 single point with independent-particle optics (62 atoms, 40 k-points, 1 k-point for the optics, 85 empty bands): 30 s on 16 vCPUs (Intel Xeon).", "Together these used 31 vCPU-minutes."]}}